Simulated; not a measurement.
{"formula": "Rh7Sn3B2", "space_group": "Cmmm", "property": "Mössbauer parameters", "of": {"nucleus": "119Sn"}, "method": {"name": "r²SCAN", "program": "dft", "known_error": "In our tests its isomer shifts missed 27 measured ones by 0.12 mm/s on average, and its splittings were typically a quarter off, and too large for tin(II)."}, "notes": ["The parameters are for atoms at rest. Velocities are for the γ ray of 23.87 keV. The splitting has the sign of eQVzz, for the excited level's tabulated quadrupole moment Q of −132 mb (Stone, IAEA, INDC(NDS)-0833, 2021). A site's number counts its element's sites in the structure's order.", "The isomer shift is against CaSnO₃ or SnO₂, from the density at the nucleus by a straight line that is fitted to the measured shifts of 27 sites. How well it ranks similar crystals hasn't been tested.", "Spin–orbit coupling is left out, which can move the gradients at and beside Sn. In our tests it moved some heavy elements' by next to nothing, and Bi's in Bi₂Se₃ by over half.", "Where the asymmetry is near 1, the signs and Vzz's axis say little."], "structure": {"cell": {"a": 4.107, "b": 20.554, "c": 4.097}, "sites": [["Rh", "2a", 0, 0, 0], ["Rh", "4i", 0, 0.2032, 0], ["Rh", "4i", 0, 0.398, 0], ["Rh", "4j", 0, 0.0938, 0.5], ["Sn", "2c", 0.5, 0, 0.5], ["Sn", "4j", 0, 0.3081, 0.5], ["B", "4i", 0, 0.1046, 0]], "relaxed_in": "r²SCAN", "starting_structure": "a calculated one from the Alexandria database"}, "values": {"sites": {"Sn1": {"isomer_shift_mm_per_s": 1.41, "quadrupole_splitting_mm_per_s": 0.33, "Vzz_1e21_V_per_m2": 3.46, "asymmetry": 0.99}, "Sn2": {"isomer_shift_mm_per_s": 1.49, "quadrupole_splitting_mm_per_s": 0.62, "Vzz_1e21_V_per_m2": -7.34, "asymmetry": 0.36, "Vzz_axis": "along c"}}, "mean_isomer_shift_mm_per_s": 1.46}, "ground_state": {"method": "r²SCAN", "program": "dft", "energy_above_hull_meV_per_atom": 81, "magnetic_order": "none"}, "notes_on_the_results": {"notes": ["At Sn1 the asymmetry is so near 1 that the quadrupole splitting and Vzz have no sign.", "By Löwdin's projections, Sn1's valence shell holds 1.34 s and 2.49 p electrons, of which the p orbital along the axis of Vzz holds 0.82 electrons, and the two across it 0.83 each on average; Sn2's valence shell holds 1.33 s and 2.52 p electrons, of which the p orbital along the axis of Vzz holds 0.90 electrons, and the two across it 0.81 each on average. These counts move charge from anions to cations, so they compare only between sites with like neighbours, and to about 0.03 electron. In our tests an imbalance of under 0.2 electron followed the gradient poorly. In a few test crystals an s electron was worth about +3.6 mm/s of shift, and a p electron −0.4."]}, "run_times": {"this_property": ["r²SCAN single point with electric field gradients, 2 runs (12 atoms): 7 s (560 k-points) and 26 s (1,152 k-points) on 16 vCPUs.", "r²SCAN single point (12 atoms, 560 k-points): 25 s on 16 vCPUs (Intel Xeon).", "Together these used 15 vCPU-minutes."]}}